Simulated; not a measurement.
{"formula": "RhGa5", "space_group": "I4/mcm", "property": "electric field gradients and quadrupole couplings", "method": {"name": "r²SCAN", "program": "dft", "known_error": "In our tests on 74 crystals, 83 quadrupole couplings of various elements lay typically 10% from the measured ones, and within 25% four times in five, though small ones can be far off."}, "notes": ["The gradients are for atoms at rest. Vzz is the tensor's principal value of largest size. A coupling is the size of eQVzz/h, for the isotope's tabulated quadrupole moment Q (Stone, IAEA, INDC(NDS)-0833, 2021). A site's number counts its element's sites in the structure's order."], "caution": "Some of these results are doubtful; see the notes after them.", "structure": {"cell": {"a": 6.463, "c": 9.59}, "sites": [["Rh", "4a", 0, 0, 0.25], ["Ga", "4c", 0, 0, 0], ["Ga", "16l", 0.1494, 0.6494, 0.1425]], "relaxed_in": "r²SCAN", "starting_structure": "a calculated one, made by putting other elements into a structure from the Materials Project or the Crystallography Open Database and relaxing it with the learned potential PET-OMat"}, "values": {"sites": {"Rh": {"Vzz_1e21_V_per_m2": -0.97, "asymmetry": 0.0}, "Ga1": {"Vzz_1e21_V_per_m2": -15.6, "asymmetry": 0.0, "Vzz_axis": "along c (towards a neighbouring Rh)", "isotope": "69Ga", "quadrupole_coupling_size_MHz": 64.5, "highest_NQR_line_MHz": 32.3}, "Ga2": {"Vzz_1e21_V_per_m2": 3.73, "asymmetry": 0.53, "Vzz_axis": "at 79° to its shortest bond (to Rh)", "isotope": "69Ga", "quadrupole_coupling_size_MHz": 15.4, "highest_NQR_line_MHz": 8.06}}}, "ground_state": {"method": "r²SCAN", "program": "dft", "energy_above_hull_meV_per_atom": 1, "magnetic_order": "none"}, "notes_on_the_results": {"notes": ["By Löwdin's projections, Ga1's p orbital along the axis of Vzz holds 0.81 electrons, and the two across it 0.58 each on average; Ga2's p orbital along the axis of Vzz holds 0.59 electrons, and the two across it 0.69 each on average. These counts move charge from anions to cations, so they compare only between sites with like neighbours, and to about 0.03 electron. In our tests such counts followed large changes of a gradient, but not always those of about 10%.", "At Rh, a coarser mesh of k-points may change the gradient by up to a quarter, or by 0.04 × 10²¹ V/m² where it is small."]}, "run_times": {"this_property": ["r²SCAN single point with electric field gradients (12 atoms, 10×10×10 k-mesh): 12 s on 16 vCPUs (AMD EPYC).", "r²SCAN single point with electric field gradients (12 atoms, 432 k-points): 20 s on 4 vCPUs (AMD EPYC).", "r²SCAN single point (12 atoms, 432 k-points): 27 s on 4 vCPUs (AMD EPYC).", "Together these used 6.3 vCPU-minutes."]}}